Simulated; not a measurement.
{"material": "amorphous Ge₁₉Te₄₇S₃₄", "nominal_atomic_percent": {"Ge": 19.0, "S": 34.0, "Te": 47.0}, "how_its_cells_were_made": "A learned potential (a NEP) cooled 6 melts of about 100 atoms (starting temperature 1200 K) at 0.7 K/ps, under 0.3 GPa, and another, PET-MAD, annealed them. VASP, in r²SCAN+rVV10 without spin, then relaxed each glass's atoms and volume at 0 K. The melts were cooled under a load, which was chosen to bring six trial glasses near their measured densities. So fast a quench leaves more disorder than a real glass has, and the composition may really crystallise or unmix.", "cell": "Number 5 of 6. One cell's values scatter about the glass's.", "atoms_in_the_cell": {"Ge": 19, "S": 34, "Te": 47}, "structure": {"method": "A learned potential's quench, last relaxed in r²SCAN+rVV10 by our DFT code.", "cubic_cell_side_angstrom": 14.712, "positions_angstrom": {"Ge": [[2.93, 6.33, 9.38], [8.74, 12.95, 3.62], [7.18, 10.66, 8.36], [14.25, 1.7, 9.52], [8.08, 4.62, 2.77], [11.09, 5.36, 4.52], [11.68, 14.29, 4.64], [0.69, 6.23, 11.94], [6.57, 7.11, 3.25], [8.59, 2.96, 14.16], [6.18, 8.23, 14.64], [3.62, 8.27, 12.02], [13.15, 0.59, 7.0], [9.88, 0.16, 1.74], [8.69, 6.3, 13.18], [4.6, 9.2, 8.92], [7.91, 9.91, 4.96], [4.38, 3.41, 7.91], [10.93, 8.3, 4.55]], "S": [[9.96, 3.68, 3.55], [7.95, 9.47, 0.33], [6.67, 8.94, 9.73], [11.98, 0.17, 2.51], [5.04, 8.0, 1.86], [3.74, 7.53, 7.68], [10.1, 1.27, 14.55], [1.92, 7.61, 13.27], [11.9, 6.9, 3.1], [8.48, 0.48, 3.48], [6.95, 11.85, 4.33], [1.77, 11.98, 5.34], [6.36, 8.34, 5.12], [13.7, 13.78, 5.44], [6.3, 5.06, 4.09], [6.51, 6.24, 13.72], [4.46, 6.45, 11.03], [2.57, 4.21, 8.95], [11.18, 1.19, 6.08], [1.86, 4.58, 5.39], [12.77, 4.34, 5.54], [3.11, 9.8, 10.46], [9.84, 4.81, 14.47], [8.46, 6.73, 2.16], [9.29, 12.7, 1.43], [4.93, 9.52, 13.31], [0.87, 7.05, 9.86], [14.69, 2.15, 7.34], [5.07, 10.86, 7.5], [10.43, 12.49, 4.97], [13.01, 14.57, 9.1], [9.45, 9.57, 3.42], [8.85, 9.99, 6.96], [9.89, 6.73, 5.81]], "Te": [[11.18, 11.36, 9.58], [13.65, 10.04, 9.98], [6.74, 3.07, 1.23], [13.03, 3.63, 10.72], [3.64, 2.89, 5.47], [4.71, 13.24, 11.41], [3.63, 1.42, 2.21], [4.64, 12.14, 1.0], [9.52, 8.77, 13.24], [0.04, 5.8, 0.82], [3.42, 10.29, 4.7], [9.85, 1.25, 10.51], [12.96, 6.7, 12.83], [9.3, 5.44, 10.82], [13.01, 10.26, 1.34], [12.65, 14.35, 12.51], [10.92, 12.3, 12.17], [14.61, 1.54, 0.42], [11.21, 7.47, 10.76], [7.48, 12.96, 11.81], [4.67, 2.91, 12.86], [8.09, 12.96, 9.07], [5.07, 1.02, 8.81], [4.29, 0.33, 13.6], [0.98, 3.63, 12.54], [0.48, 11.05, 7.98], [0.18, 11.92, 2.31], [2.76, 13.91, 6.42], [13.92, 10.33, 13.34], [6.68, 13.98, 0.03], [6.3, 1.04, 6.31], [1.0, 0.89, 2.85], [2.38, 10.26, 2.08], [10.92, 3.14, 8.86], [14.57, 7.96, 5.89], [4.54, 13.77, 3.25], [2.08, 13.14, 9.08], [1.71, 1.32, 10.89], [8.09, 3.06, 6.96], [0.27, 12.77, 13.01], [2.73, 6.23, 3.88], [6.41, 5.04, 7.93], [2.58, 4.96, 1.47], [7.57, 2.51, 11.76], [13.12, 3.62, 1.34], [13.49, 5.87, 7.28], [12.57, 9.86, 5.79]]}}, "density": {"method": "The volume that VASP's r²SCAN+rVV10 gave after the learned potential's quench.", "known_error": "It was about 4% under the measured density in 32 chalcogenide glasses and films.", "g_per_cm3": 4.42}, "thermal_conductivity": {"method": "Calculated by the harmonic theory of Allen and Feldman, in r²SCAN+rVV10 without spin, by our plane-wave PAW DFT code. That relaxed the cell's atoms again at its volume, to 0.003 eV/Å, and found its force constants by perturbation theory, at 300 eV and Γ. They were interpolated to 4×4×4 wavevectors, with the long-ranged forces of the Born charges. A mode's diffusivity sums its couplings to the others by the heat flux, and we gave that sum's delta function a Gaussian's standard deviation of 0.42 meV, which is four spacings of the lower half of the modes. The modes have Bose–Einstein statistics, and the structure is frozen at every temperature. Anharmonicity, the long free paths of sound waves, any electrons' heat and a film's interfaces are left out.", "known_error": "It usually reads low, and it failed its check on changes. For about 35 chalcogenide glasses and films at room temperature, it gave a median of about 0.75 of the measured value, and 0.6 to 1.15 for eight in ten. Most bulk selenides read about 0.7, as did Ge₂Sb₂Te₅, the best-measured film, while one laboratory's films and two Te-rich glasses mostly read high. It followed the changes among bulk Ge–Ga–Se glasses, but among like tellurides it did worse than assuming none. Other temperatures are unchecked, and many such glasses soften or crystallise below 600 K.", "cautions": ["Some of these results are doubtful; see the notes after them."], "at_300_k_w_per_m_k": 0.122, "along_x_y_and_z_at_300_k_w_per_m_k": [0.114, 0.113, 0.14], "by_temperature_w_per_m_k": {"100 K": 0.11, "150 K": 0.117, "200 K": 0.12, "250 K": 0.121, "300 K": 0.122, "400 K": 0.123, "500 K": 0.124, "600 K": 0.124}, "notes_on_the_results": {"cautions": ["In this cell, some interpolated modes away from Γ are imaginary, and are left out."]}}, "dielectric_response": {"method": "Perturbation theory in r²SCAN+rVV10 by our DFT code, on one shifted k-point, with the ions' part from the harmonic modes at Γ. One soft mode can dominate that part in a cell.", "known_error": "These weren't checked against measurements, and defect levels in a quenched cell's gap can inflate them. In 99 chalcogenide cells the electronic constant was a median 6% above that of a method in VASP, and the static one 9%. In this cell, the program warned that the k-points may be too few for this response.", "electronic_dielectric_constant": 10.0, "static_dielectric_constant": 20.3, "mean_born_charges_e": {"Ge": 2.71, "S": -1.56, "Te": 0.03}}, "run_times": ["r²SCAN+rVV10 relaxation, perturbation theory with a field and Allen–Feldman sums in our DFT code (100 atoms): 949 s on 16 vCPUs (AMD EPYC)."]}